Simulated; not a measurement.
{"formula": "TiPt3", "space_group": "Pmmn", "property": "optical response and colour of a metal", "method": {"name": "r²SCAN", "program": "dft", "known_error": "In our tests on 21 metals, its reflectance near 633 nm missed the measured one by 4 percentage points in the median, but by 19 to 28 in copper, TiN and AuAl₂, and in an earlier test by 38 in VN."}, "notes": ["The spectrum is that of independent particles, without local fields or spin–orbit coupling. The free electrons' damping isn't calculated, but taken as 0.1 eV. The transitions between bands are smeared by 0.1 eV, and their lifetimes, which would smooth peaks and dips, are left out.", "A reflectance is a flat surface's at normal incidence, and the colour is that of its mirror reflection in daylight. They and ε are means over polarisations. The film is free-standing and has that mean ε, and the sunlight is AM1.5G. The sphere is far smaller than the wavelength, and a value for a range is a mean over photon energy. The dip is the lowest clear local minimum from 390 to 750 nm, and its place is only rough.", "The lowest plasmon is taken as the first energy at which ε₁ rises through zero with an ε₂ under 2, or under 5 if that zero is sharp."], "structure": {"origin_choice": 2, "cell": {"a": 4.446, "b": 5.567, "c": 4.884}, "sites": [["Ti", "2a", 0.25, 0.25, 0.1643], ["Pt", "2b", 0.25, 0.75, 0.1678], ["Pt", "4e", 0.25, 0.0024, 0.6703]], "relaxed_in": "r²SCAN", "starting_structure": "a calculated one from the Alexandria database"}, "values": {"unscreened_plasma_energy_of_free_electrons_eV": 3.14, "least_unscreened_plasma_energy_over_polarisations_eV": 2.91, "polarisation_of_plasmon_and_onset": "along a", "lowest_plasmon_eV": null, "interband_onset_eV": null, "reflectance_percent": {"450 nm": 62, "550 nm": 58, "633 nm": 56, "650 nm": 55}, "permittivity_at_633_nm": {"ε1": 15, "ε2": 30}, "dip_in_reflectance": {"wavelength_nm": 680, "reflectance_percent": 55}, "interband_ε2": {"0.5 eV": 46, "0.75 eV": 47, "1 eV": 42, "1.25 eV": 39, "1.5 eV": 33, "2 eV": 30, "3 eV": 30, "5 eV": 8.2}, "colour_CIELAB": {"L*": 81, "a*": 0, "b*": -4, "C*": 4}, "sunlight_absorbed_by_an_opaque_piece_percent": 40, "daylight_through_a_10_nm_film_percent": 12, "width_of_hyperbolic_range_eV": 0.0, "absorption_of_a_small_sphere_in_water_um2_per_um3": {"400 to 700 nm": 7.0, "700 to 1350 nm": 3.3}, "mean_interband_ε2_from_800_to_2500_nm": 42}, "ground_state": {"method": "r²SCAN", "program": "dft", "energy_above_hull_meV_per_atom": 42, "magnetic_order": "none"}, "notes_on_the_results": {"notes": ["The free electrons' plasma energy is 3.14 eV (3.3 along a, 3.2 along b and 2.9 along c). The plasmon is given for light polarised along a, where the crystal conducts best. That polarisation's ε₁ first rises through zero at 0.38 eV, but with an ε₂ of 79 that is too damped to count as a plasmon. That polarisation has no plasmon up to 24 eV.", "Up to 8 eV, the mean ε₂ of the transitions between bands has a local peak of 38 at 2.6 eV. For light polarised along a, the ε₂ of the transitions between bands is already over 1 at 0.3 eV, the lowest energy that is looked at, so no onset is given.", "The absorption of a small sphere of it in water has no strong, clear peak between 0.5 and 5 eV, but rises to 60 μm² per μm³ by 5 eV. The sphere's plasmon needs ε₁ near −3.5 and a small ε₂.", "From 2.61 eV to 3.09 eV, ε₁ is negative for one polarisation and positive for another, and that is the widest of several such stretches. But to count as hyperbolic it has to be larger in size than ε₂ in both, and no such range is 0.05 eV wide. Within that stretch it comes nearest at 2.69 eV, where ε is 2.8 + 32i along a, 4.0 + 32i along b and −6.0 + 45i along c.", "The remaining notes are on the crystal's structure and ground state.", "The crystal lies 42 meV per atom above another structure of this formula, one from the Materials Project in space group P-3m1."]}, "run_times": {"this_property": ["r²SCAN single point with independent-particle optics (8 atoms, 504 k-points, 252-point k-mesh for the optics, 146 bands, k·p interpolation between the k-points): 52 s on 4 vCPUs (AMD EPYC)."]}}